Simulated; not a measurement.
{"formula": "P5N5Br10", "space_group": "P-1", "property": "effective masses", "method": {"name": "r²SCAN+rVV10 without spin–orbit coupling or phonons, as the bare bands' conductivity masses, averaged over each edge's carriers at 300 K", "program": "The DFT code and BoltzTraP2 26.3.1"}, "notes": ["A carrier's mass is the harmonic mean over directions.", "The distance to the next band is the least at one k-point, among the states within 0.1 eV of the edge.", "A density-of-states mass gives the effective density of states at 300 K, and can lie under the conductivity mass where a band isn't parabolic.", "Coordinates of k are in the reciprocal axes of the conventional cell.", "The remaining notes are on the crystal's structure and ground state.", "In a crystal of molecules, the gap in r²SCAN+rVV10 was typically 35 to 45% narrower than by G₀W₀ in our tests."], "structure": {"cell": {"a": 9.321, "b": 10.341, "c": 11.844, "alpha": 101.3, "beta": 112.89, "gamma": 93.16}, "sites": [["P", "2i", 0.1139, 0.3143, 0.406], ["P", "2i", 0.1459, 0.4785, 0.2457], ["P", "2i", 0.1914, 0.0411, 0.3362], ["P", "2i", 0.3075, 0.0069, 0.1405], ["P", "2i", 0.3327, 0.2945, 0.1684], ["N", "2i", 0.1487, 0.4494, 0.372], ["N", "2i", 0.1622, 0.1892, 0.3379], ["N", "2i", 0.1879, 0.3706, 0.154], ["N", "2i", 0.2853, 0.1429, 0.1002], ["N", "2i", 0.2983, 0.9896, 0.2667], ["Br", "2i", 0.0349, 0.0922, 0.7455], ["Br", "2i", 0.0867, 0.4809, 0.8712], ["Br", "2i", 0.1355, 0.723, 0.6312], ["Br", "2i", 0.1386, 0.8555, 0.9822], ["Br", "2i", 0.2331, 0.3534, 0.6112], ["Br", "2i", 0.297, 0.6696, 0.2993], ["Br", "2i", 0.3053, 0.009, 0.5252], ["Br", "2i", 0.4696, 0.3836, 0.0796], ["Br", "2i", 0.462, 0.0473, 0.8449], ["Br", "2i", 0.4939, 0.6678, 0.6334]], "relaxed_in": "r²SCAN+rVV10", "starting_structure": "a measured one from the Crystallography Open Database"}, "values": {"electron_mass_mₑ": 3.4, "electron_masses_by_direction_mₑ": {"at 6° from a": 1.6, "at 13° from [1−11]": 6.8, "at 17° from [011]": 9.4}, "electron_density_of_states_mass_mₑ": 3.2, "effective_density_of_conduction_states_at_300_K_per_cm3": 1.5e+20, "conduction_bottom_at": "Γ", "distance_to_the_next_conduction_band_eV": 0.01, "hole_mass_mₑ": 6.6, "hole_masses_by_direction_mₑ": {"at 10° from a": 3.1, "at 10° from the normal to the ac plane": 14, "at 16° from the normal to the ab plane": 15}, "hole_density_of_states_mass_mₑ": 5.6, "effective_density_of_valence_states_at_300_K_per_cm3": 3.4e+20, "valence_top_at": "zone-boundary point k = (0, 0.5, 0)", "distance_to_the_next_valence_band_eV": 0.0}, "ground_state": {"method": "r²SCAN+rVV10", "program": "dft", "energy_above_hull_meV_per_atom": 0, "magnetic_order": "none"}, "notes_on_the_results": {"on_the_method": {"known_error": "We have no test on crystals of molecules or on bands as narrow as its electrons' and holes', whose masses depend strongly on the functional, and whose real carriers often hop as small polarons."}}, "run_times": {"this_property": ["r²SCAN+rVV10 single point with band energies, 5 runs (40 atoms, 12 k-points): from 21 s (bands at 36 k-points) to 4.1 min (bands at 320 k-points) on 16 vCPUs (Intel Xeon), summing to 10 min.", "BoltzTraP2, band interpolation and Boltzmann transport (40 atoms, 17 bands, 400 irreducible k-points): 5 s on 4 vCPUs (AMD EPYC).", "Together these used 2.7 vCPU-hours."]}}